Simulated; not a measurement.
{"formula": "Cu2SiTe3", "space_group": "Cc", "property": "self-trapping of a carrier as a small polaron", "of": {"carrier": "hole"}, "method": {"name": "r²SCAN+rVV10 supercell at one k-point, searched from several distortions in PBEsol, with the carrier's self-interaction avoided by taking its energy from an orbital of the distorted, neutral cell and its forces from a run with a twentieth of it", "program": "VASP 6.6.1, with our DFT code for the permittivities", "known_error": "In 34 cases in oxides and halides, of which only three were free holes, it agreed with measurement on whether a carrier traps itself."}, "notes": ["A starting distortion around a single atom was calculated for Cu and Te, and for no other element. A lower state may have been missed, since the starting structures covered two of the three sites of Te.", "Only a few of the crystal's bonds and sites were distorted, so a trap elsewhere isn't ruled out.", "The values leave out spin–orbit coupling.", "The remaining notes are on the crystal's structure and ground state.", "The ground state's two gaps alone don't show whether spin–orbit coupling has inverted the bands.", "r²SCAN+rVV10 puts Cu's and Ag's filled d levels too high, so such a compound's gap is typically 0.6 to 1.1 eV too narrow, and can close.", "With spin–orbit coupling a gap in r²SCAN+rVV10 is usually too narrow, unless the bands are inverted, so it needn't be nearer the real one than the gap without."], "caution": "The crystal's structure or ground state is in some doubt; see the notes after the results.", "values": {"trapping_energy_eV": 0.0}, "structure": {"cell": {"a": 7.191, "b": 12.532, "c": 7.208, "beta": 108.97}, "sites": [["Cu", "4a", 0, 0.0851, 0], ["Cu", "4a", 0.0127, 0.2534, 0.5045], ["Si", "4a", 0.0219, 0.415, 0.0201], ["Te", "4a", 0.3799, 0.084, 0.1345], ["Te", "4a", 0.3858, 0.2481, 0.6329], ["Te", "4a", 0.391, 0.4151, 0.1265]], "relaxed_in": "r²SCAN+rVV10", "starting_structure": "a calculated one from the Materials Project"}, "ground_state": {"method": "r²SCAN+rVV10", "program": "our DFT code", "energy_above_hull_meV_per_atom": 21, "magnetic_order": "none"}, "notes_on_the_results": {"notes": ["The supercell has 48 atoms, and its images lie 11.0 Å apart. In that cell, at one mean-value k-point, away from Γ, VASP relaxed seven starting distortions with PBEsol, in which none bound the hole, and then the likeliest of them with r²SCAN+rVV10. In r²SCAN+rVV10, at that k-point, the undistorted cell's highest filled orbital is 50% on Te and 49% on Cu, counting only what lies within spheres about the atoms.", "No self-trapped hole was found. From the likeliest starting structure it spread too far to count as localised in both functionals, even when the forces that it exerts on the atoms were artificially increased. So the trapping energy is given as 0. A large polaron, wider than the cell, isn't ruled out.", "The remaining notes are on the crystal's structure and ground state.", "Only estimates put some other structures of this formula higher, so one may still be lower. They rest on stored DFT results in our DFT code's r²SCAN, shifted by a fit to the scale of our DFT code's r²SCAN+rVV10. Only the shift depends on structures that a learned potential relaxed."]}, "run_times": {"this_property": ["Our DFT code, r²SCAN single point (12 atoms, 36 k-points): 15 s on 4 vCPUs (Intel Xeon 6975P-C).", "Our DFT code, r²SCAN single point (12 atoms, 135 k-points): 18 s on 16 vCPUs (AMD EPYC).", "Our DFT code, r²SCAN single point with band energies (12 atoms, 80 k-points, bands at 146 k-points): 3 s on one H100 GPU.", "Our DFT code, r²SCAN single point with band energies (12 atoms, 80 k-points, bands at 37 k-points): 42 s on 4 vCPUs (Intel Xeon Platinum 8488C).", "Our DFT code, r²SCAN single point with band energies (12 atoms, 80 k-points, bands at 15 k-points): 9 s on 16 vCPUs (AMD EPYC).", "Our DFT code, r²SCAN DFPT permittivity and Born charges with their ground state (12 atoms, 3×3×3 k-mesh): 14 min on 4 vCPUs (Intel Xeon 6975P-C).", "Our DFT code, r²SCAN DFPT Γ-point phonons with their ground state (12 atoms, 3×3×3 k-mesh): 40 min on 16 vCPUs (Intel Xeon)."]}}